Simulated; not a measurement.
{"formula": "CaMnF5", "space_group": "C2/c", "property": "altermagnetism and spin splitting", "method": {"name": "r²SCAN+U (U = 1.7 eV on Mn)", "program": "dft", "known_error": "Its classing of a given order agreed with a second analysis for all 137 antiferromagnets in our tests, so it is as sure as the calculated order and structure."}, "notes": ["The remaining notes are on the crystal's structure and ground state.", "In our tests on five chlorides and bromides, the gap in r²SCAN with a U was up to 1.5 eV too narrow. We have tested no fluoride, whose gap may be several eV too narrow.", "r²SCAN+U can choose the wrong magnetic order, or give one to a crystal that really has none."], "caution": "Some of these results are doubtful; see the notes after them.", "values": {"is_altermagnet": false, "largest_spin_moment_within_a_sphere_μB": 3.25, "best_other_order_less_best_altermagnet_meV_per_magnetic_atom": 0.0}, "structure": {"cell": {"a": 9.008, "b": 6.377, "c": 7.876, "beta": 116.19}, "sites": [["Ca", "4e", 0, 0.4552, 0.25], ["Mn", "4a", 0, 0, 0], ["F", "4e", 0, 0.0946, 0.25], ["F", "8f", 0.0103, 0.2971, 0.9681], ["F", "8f", 0.2253, 0.0161, 0.6167]], "relaxed_in": "r²SCAN+U (U = 1.7 eV on Mn)", "starting_structure": "a measured one from the Crystallography Open Database"}, "ground_state": {"method": "r²SCAN+U", "program": "dft", "energy_above_hull_meV_per_atom": 0, "magnetic_order": "antiferromagnetic"}, "notes_on_the_results": {"notes": ["In the calculated order, spins are opposed in all of the Mn–Mn pairs at 3.94 Å and in half at 5.51 Å. The real crystal's pattern can be another.", "It isn't an altermagnet, since a translation takes one spin's atoms to the other's, which makes the two spins' bands the same at every k-point. Of the orders that were searched, the best altermagnet lies within 0.5 meV per Mn of it, which is too close to rank. That compares the best order of each sort on the structure and k-points of the search's rougher runs, and so leaves out what each gains by relaxing. The two oppose about the same shares of the near pairs of spins, so a list of orders by those shares may show them as one.", "The remaining notes are on the crystal's structure and ground state.", "The crystal's relaxation began in space group P2/c with 28 atoms in the primitive cell, and ended within 0.03 Å of the higher symmetry of space group C2/c."]}}